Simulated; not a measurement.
{"formula": "Ca5Al4", "space_group": "C2/m", "property": "electric field gradients and quadrupole couplings", "method": {"name": "r²SCAN", "program": "dft", "known_error": "In our tests on 74 crystals, 83 quadrupole couplings of various elements lay typically 10% from the measured ones, and within 25% four times in five, though small ones can be far off."}, "notes": ["The gradients are for atoms at rest. Vzz is the tensor's principal value of largest size. A coupling is the size of eQVzz/h, for the isotope's tabulated quadrupole moment Q (Stone, IAEA, INDC(NDS)-0833, 2021). A site's number counts its element's sites in the structure's order."], "caution": "Some of these results are doubtful; see the notes after them.", "structure": {"cell": {"a": 11.03, "b": 4.848, "c": 10.847, "beta": 114.16}, "sites": [["Ca", "2a", 0, 0, 0], ["Ca", "4i", 0.1039, 0, 0.3973], ["Ca", "4i", 0.2488, 0, 0.8275], ["Al", "4i", 0.3948, 0, 0.382], ["Al", "4i", 0.4425, 0, 0.167]], "relaxed_in": "r²SCAN", "starting_structure": "a calculated one from the Alexandria database"}, "values": {"sites": {"Ca1": {"Vzz_1e21_V_per_m2": 4.83, "asymmetry": 0.35, "isotope": "43Ca", "quadrupole_coupling_size_MHz": 4.76, "highest_NQR_line_MHz": 1.01}, "Ca2": {"Vzz_1e21_V_per_m2": -0.51, "asymmetry": 0.01, "isotope": "43Ca", "quadrupole_coupling_size_MHz": 0.503, "highest_NQR_line_MHz": 0.108}, "Ca3": {"Vzz_1e21_V_per_m2": -0.24, "asymmetry": 0.28, "isotope": "43Ca", "quadrupole_coupling_size_MHz": 0.233, "highest_NQR_line_MHz": 0.05}, "Al1": {"Vzz_1e21_V_per_m2": -1.6, "asymmetry": 0.7, "Vzz_axis": "towards a neighbouring Al", "isotope": "27Al", "quadrupole_coupling_size_MHz": 5.68, "highest_NQR_line_MHz": 1.58}, "Al2": {"Vzz_1e21_V_per_m2": 2.14, "asymmetry": 0.7, "Vzz_axis": "at 90° to its shortest bond (to Al)", "isotope": "27Al", "quadrupole_coupling_size_MHz": 7.57, "highest_NQR_line_MHz": 2.1}}}, "ground_state": {"method": "r²SCAN", "program": "dft", "energy_above_hull_meV_per_atom": 56, "magnetic_order": "none"}, "notes_on_the_results": {"notes": ["By Löwdin's projections, Al1's p orbital along the axis of Vzz holds 0.87 electrons, and the two across it 0.90 each on average; Al2's p orbital along the axis of Vzz holds 0.86 electrons, and the two across it 0.92 each on average. These counts move charge from anions to cations, so they compare only between sites with like neighbours, and to about 0.03 electron. In our tests an imbalance of under 0.2 electron followed the gradient poorly.", "At Ca1, Ca2 and Ca3, a coarser mesh of k-points may change the gradient by up to a quarter, or by 0.04 × 10²¹ V/m² where it is small."]}, "run_times": {"this_property": ["r²SCAN single point with electric field gradients, 2 runs (9 atoms): 13 s (882 k-points) and 21 s (1,701 k-points) on 16 vCPUs (AMD EPYC).", "r²SCAN single point (9 atoms, 400 k-points): 10 s on 16 vCPUs (AMD EPYC).", "Together these used 12 vCPU-minutes."]}}